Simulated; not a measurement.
{"material": "amorphous SiO₂/largely crystalline HfO₂ with an oxide layer of 75% Cs and 25% Mg", "family": "dipole layers between amorphous silica and largely crystalline hafnia", "design": {"dopant": "Cs", "codopant": "Mg", "share": 25}, "added_cations_1e14_per_cm2": {"Cs": 5.44, "Mg": 1.81}, "method": "Learned potentials made this structure. NEP89 quenched the two films, and PET-MAD relaxed them, and then, with every mass set to 25 u, melted the middle of the stack at 5000 K, held it at 3200 K for 4.5 ps, cooled it to 1400 K in 9 ps and then to 100 K, and relaxed it. r²SCAN at 500 eV (PAW, Γ point, dipole correction) then relaxed it for up to 12 steps, towards 0.12 eV/Å. Atoms tagged 0 stayed where the potentials put them, and those tagged 2 moved as one body. The undoped stacks' and crystalline oxides' values were calculated beforehand in the DFT code, with the same PAW files. A threshold shift is the vacuum step of a blank, which is the same stack with a layer of HfO₂, less this stack's.", "check_against_measurements": "This method missed its check: for six elements, differences between mean shifts were 0.32 V off, where 0.25 was allowed and predicting no change gives 0.44. That supports a large change's direction, and not its size. The other quantities are unchecked. No measured shift was compared for Cs.", "limits": "There is no silicon channel, gate metal or fixed charge, and the layer was put at the interface by hand. The potentials have no explicit long-range electrostatics. PET-MAD's energies favour large dipoles more than r²SCAN's do, so it probably exaggerates differences between layers. The slab's free faces can set its gap. The melt's height is fixed by an assumed volume for each oxide, which the added thickness mostly repeats.", "note": "This is one small glass. Its step scatters from glass to glass by 0.6 to 1.2 V, depending on the layer, so only the mean of many is a prediction. A state's shares are as the DFT code divides it among the atoms, and another division would give other shares.", "zero_of_the_shifts": "The blank only adds HfO₂ to HfO₂, which should shift nothing, yet its vacuum step lies 0.26 ± 0.05 V from that of the stack with no layer, for an unknown cause. So the zero of these shifts is unsure by about that much, and those from the blank were mostly more negative than the measured ones.", "threshold_shift_of_all_cells_V": {"mean": -1.752, "standard_error": 0.116, "cells": 122, "mean_from_the_stack_with_no_layer": -1.481}, "left_out_of_the_mean_because": "the gap was under 0.2 eV", "r2SCAN": {"vacuum_step_hafnia_less_silica_eV": 3.422, "slab_gap_eV": 0.087, "highest_filled_state_shares": {"O": 0.92, "Si": 0.0, "Hf": 0.02, "Cs": 0.04, "Mg": 0.01}, "lowest_empty_state_shares": {"O": 0.67, "Si": 0.31, "Hf": 0.0, "Cs": 0.02, "Mg": 0.0}, "threshold_shift_V": -4.306, "largest_force_left_eV_per_angstrom": 0.091, "dopants": {"Cs": {"effective_coordination_number": 3.35, "oxygen_bond_angstrom": 2.795, "share_of_its_oxygens_on_Si": 0.0, "share_of_its_oxygens_on_Hf": 1.0}, "Mg": {"effective_coordination_number": 4.44, "oxygen_bond_angstrom": 2.043, "share_of_its_oxygens_on_Si": 0.0, "share_of_its_oxygens_on_Hf": 1.0}}, "Si_O_Si_bridges": 48, "oxygens_on_one_Si": 0, "O_O_bonds": 0}, "structure_from_the_learned_potentials": {"cell_angstrom": [10.5, 10.5, 30.0], "elements": "O Si O O O O Si O O O Si O O Si O O Si Si Si O O Si O O O Si Si O Si O O O Si O O Si Si O O Si O Si O Si O O O O Si Si O O Si O O Si O O Si O O O O O O O Si O O O Si O O O Hf O O O O O Hf O O Hf O O Hf O O O Hf O O O Hf O O O Hf O Hf O O O O O O O O O O O Hf O O Hf Hf Hf O O Hf O O Hf Hf Hf Hf Hf Hf Hf O O O Hf Hf Hf O O O O O O Hf O O Cs Cs O O Mg Cs Mg Cs Cs Cs O O", "tags": "0100100010110011011101001011001101001001100010000001001000010111011011111122122211121122122121122121112221121222221121222221212221111111211112121111111111111", "positions_angstrom": [[7.891, 5.193, 6.439], [9.331, 1.794, 10.506], [6.822, 0.282, 8.169], [1.609, 0.13, 8.12], [1.865, 1.567, 10.419], [0.536, 1.276, 5.998], [8.693, 3.921, 7.104], [8.406, 7.182, 8.141], [3.466, 9.003, 12.111], [0.491, 7.145, 8.033], [8.819, 4.688, 10.206], [7.804, 1.696, 10.001], [2.058, 3.404, 5.49], [9.74, 7.282, 9.079], [9.679, 6.097, 10.241], [7.064, 8.934, 10.062], [4.563, 2.6, 8.378], [2.34, 7.975, 11.514], [3.27, 5.112, 11.59], [7.3, 5.024, 10.728], [5.439, 8.671, 7.872], [9.949, 9.352, 11.316], [3.94, 5.146, 5.351], [1.858, 6.798, 5.76], [3.036, 5.229, 9.992], [4.308, 0.776, 6.049], [6.026, 5.977, 11.067], [0.882, 8.694, 11.847], [6.03, 9.64, 9.023], [7.02, 7.79, 5.966], [5.986, 9.756, 12.32], [3.938, 1.096, 12.025], [7.302, 1.797, 8.435], [9.828, 8.729, 9.827], [4.41, 7.724, 5.605], [0.564, 7.515, 6.437], [7.084, 8.707, 11.66], [9.622, 7.086, 5.809], [4.414, 2.258, 5.301], [3.167, 2.232, 11.118], [9.814, 0.502, 11.433], [1.221, 1.483, 8.922], [6.127, 2.892, 8.476], [3.434, 6.524, 6.087], [4.872, 5.205, 11.938], [3.928, 3.719, 7.423], [5.436, 10.142, 5.692], [4.317, 1.161, 7.641], [8.194, 6.815, 6.56], [3.628, 3.622, 5.834], [8.135, 2.38, 7.151], [2.504, 6.462, 12.214], [0.884, 2.815, 6.419], [3.536, 6.479, 7.696], [10.137, 1.537, 9.145], [1.424, 10.497, 6.498], [8.848, 4.271, 8.664], [2.868, 0.084, 5.761], [5.616, 8.594, 6.256], [9.462, 3.375, 11.023], [0.703, 9.109, 6.179], [6.6, 7.196, 11.999], [2.83, 3.581, 12.006], [4.813, 10.143, 10.008], [10.112, 3.799, 6.33], [4.106, 2.666, 9.91], [3.645, 6.562, 9.269], [1.507, 2.741, 7.935], [5.213, 6.611, 9.798], [8.625, 8.866, 12.189], [4.539, 10.123, 11.606], [2.754, 7.778, 9.947], [1.557, 8.102, 18.795], [6.681, 8.128, 20.882], [10.176, 0.597, 23.17], [8.429, 9.981, 22.883], [9.74, 2.459, 17.644], [6.677, 9.659, 24.695], [8.427, 7.257, 22.691], [8.424, 2.007, 22.684], [10.191, 6.864, 18.896], [3.455, 6.264, 17.253], [10.387, 3.04, 20.551], [4.926, 8.511, 24.272], [8.725, 5.134, 19.035], [10.153, 0.224, 21.085], [1.425, 8.513, 24.276], [1.425, 4.734, 22.886], [8.004, 2.595, 19.74], [4.925, 9.982, 22.88], [8.425, 3.258, 24.27], [6.757, 5.14, 21.001], [8.426, 4.732, 22.883], [3.158, 8.25, 20.678], [6.657, 6.383, 19.29], [3.177, 1.966, 24.639], [3.18, 7.217, 24.648], [8.214, 7.709, 18.958], [6.676, 5.846, 23.174], [2.829, 3.029, 20.28], [10.001, 1.48, 19.349], [10.226, 8.3, 20.471], [4.924, 4.734, 22.884], [6.672, 7.218, 24.643], [6.675, 1.966, 24.637], [3.212, 0.209, 20.994], [10.171, 6.957, 16.984], [4.922, 7.258, 22.688], [4.745, 5.182, 19.376], [4.924, 2.007, 22.683], [10.172, 1.965, 24.642], [1.425, 9.983, 22.883], [3.175, 0.597, 23.168], [1.422, 7.26, 22.693], [1.35, 5.464, 19.098], [8.637, 4.182, 20.778], [8.427, 8.51, 24.274], [3.141, 6.735, 19.169], [3.174, 9.659, 24.696], [1.422, 2.01, 22.686], [4.924, 3.258, 24.269], [10.177, 9.657, 24.699], [10.173, 7.215, 24.652], [1.498, 9.491, 20.421], [10.175, 5.848, 23.177], [1.406, 4.355, 20.731], [1.424, 3.26, 24.272], [6.678, 0.595, 23.168], [3.174, 5.848, 23.176], [8.401, 9.161, 20.604], [8.497, 0.002, 19.021], [3.106, 5.498, 21.136], [6.712, 0.177, 21.058], [6.674, 1.149, 19.117], [4.945, 9.205, 20.634], [4.584, 3.852, 20.792], [6.675, 4.406, 24.697], [10.162, 5.546, 21.141], [5.236, 2.425, 19.643], [1.337, 0.586, 19.03], [5.05, 10.392, 18.971], [10.175, 4.406, 24.699], [3.389, 1.338, 18.599], [3.174, 4.406, 24.699], [3.324, 0.296, 16.989], [9.122, 0.048, 16.224], [1.233, 4.237, 16.464], [3.622, 2.979, 17.48], [6.918, 1.836, 17.273], [7.963, 3.504, 17.875], [1.849, 8.399, 15.94], [4.634, 4.661, 17.529], [5.361, 8.85, 16.616], [4.788, 1.871, 15.19], [8.233, 6.06, 15.366], [6.591, 5.193, 17.528], [5.057, 7.678, 19.062]]}, "structure_after_r2SCAN": {"cell_angstrom": [10.5, 10.5, 30.0], "elements": "O Si O O O O Si O O O Si O O Si O O Si Si Si O O Si O O O Si Si O Si O O O Si O O Si Si O O Si O Si O Si O O O O Si Si O O Si O O Si O O Si O O O O O O O Si O O O Si O O O Hf O O O O O Hf O O Hf O O Hf O O O Hf O O O Hf O O O Hf O Hf O O O O O O O O O O O Hf O O Hf Hf Hf O O Hf O O Hf Hf Hf Hf Hf Hf Hf O O O Hf Hf Hf O O O O O O Hf O O Cs Cs O O Mg Cs Mg Cs Cs Cs O O", "tags": "0100100010110011011101001011001101001001100010000001001000010111011011111122122211121122122121122121112221121222221121222221212221111111211112121111111111111", "positions_angstrom": [[7.891, 5.193, 6.439], [9.343, 1.796, 10.504], [6.822, 0.282, 8.169], [1.609, 0.13, 8.12], [1.859, 1.584, 10.407], [0.536, 1.276, 5.998], [8.693, 3.921, 7.104], [8.406, 7.182, 8.141], [3.504, 8.984, 12.078], [0.491, 7.145, 8.033], [8.819, 4.688, 10.214], [7.818, 1.714, 9.983], [2.058, 3.404, 5.49], [9.74, 7.282, 9.079], [9.684, 6.093, 10.222], [7.079, 8.934, 10.032], [4.563, 2.6, 8.378], [2.365, 7.967, 11.513], [3.271, 5.103, 11.594], [7.298, 5.005, 10.708], [5.439, 8.671, 7.872], [9.969, 9.345, 11.301], [3.94, 5.146, 5.351], [1.858, 6.798, 5.76], [3.048, 5.209, 9.982], [4.308, 0.776, 6.049], [6.028, 5.968, 11.061], [0.907, 8.699, 11.793], [6.03, 9.64, 9.023], [7.02, 7.79, 5.966], [6.02, 9.772, 12.284], [3.936, 1.085, 11.998], [7.302, 1.797, 8.435], [9.835, 8.735, 9.795], [4.41, 7.724, 5.605], [0.564, 7.515, 6.437], [7.099, 8.71, 11.643], [9.622, 7.086, 5.809], [4.414, 2.258, 5.301], [3.168, 2.228, 11.131], [9.822, 0.499, 11.404], [1.221, 1.483, 8.922], [6.127, 2.892, 8.476], [3.434, 6.524, 6.087], [4.877, 5.194, 11.916], [3.928, 3.719, 7.423], [5.436, 10.142, 5.692], [4.317, 1.161, 7.641], [8.194, 6.815, 6.56], [3.628, 3.622, 5.834], [8.135, 2.38, 7.151], [2.502, 6.452, 12.184], [0.884, 2.815, 6.419], [3.536, 6.479, 7.696], [10.134, 1.55, 9.121], [1.424, 10.497, 6.498], [8.848, 4.271, 8.664], [2.868, 0.084, 5.761], [5.616, 8.594, 6.256], [9.469, 3.376, 11.015], [0.703, 9.109, 6.179], [6.609, 7.199, 11.946], [2.816, 3.578, 11.995], [4.82, 10.146, 9.995], [10.112, 3.799, 6.33], [4.089, 2.653, 9.893], [3.654, 6.544, 9.28], [1.507, 2.741, 7.935], [5.233, 6.572, 9.757], [8.644, 8.86, 12.146], [4.561, 10.124, 11.611], [2.77, 7.766, 9.933], [1.608, 8.083, 18.828], [6.76, 8.081, 20.831], [10.256, 0.617, 23.115], [8.508, 10.001, 22.828], [9.784, 2.42, 17.54], [6.756, 9.679, 24.64], [8.507, 7.278, 22.636], [8.503, 2.028, 22.629], [10.266, 6.8, 18.976], [3.518, 6.323, 17.224], [10.468, 3.024, 20.435], [5.005, 8.532, 24.217], [8.75, 5.109, 19.029], [10.207, 0.233, 21.009], [1.504, 8.534, 24.221], [1.504, 4.755, 22.831], [8.08, 2.562, 19.684], [5.005, 10.002, 22.825], [8.504, 3.279, 24.215], [6.822, 5.1, 20.965], [8.506, 4.753, 22.828], [3.234, 8.253, 20.667], [6.727, 6.386, 19.303], [3.256, 1.986, 24.584], [3.26, 7.238, 24.593], [8.304, 7.685, 18.922], [6.755, 5.866, 23.119], [2.93, 3.025, 20.22], [10.065, 1.448, 19.267], [10.289, 8.288, 20.486], [5.003, 4.754, 22.829], [6.752, 7.238, 24.588], [6.754, 1.987, 24.582], [3.296, 0.229, 20.915], [10.288, 6.833, 17.042], [5.001, 7.279, 22.633], [4.841, 5.205, 19.344], [5.003, 2.028, 22.628], [10.252, 1.985, 24.587], [1.504, 10.003, 22.828], [3.255, 0.617, 23.113], [1.502, 7.281, 22.638], [1.448, 5.427, 19.077], [8.716, 4.131, 20.758], [8.506, 8.531, 24.219], [3.211, 6.731, 19.177], [3.254, 9.68, 24.641], [1.502, 2.03, 22.631], [5.004, 3.279, 24.214], [10.257, 9.678, 24.644], [10.252, 7.236, 24.597], [1.562, 9.498, 20.421], [10.254, 5.869, 23.122], [1.494, 4.312, 20.714], [1.503, 3.281, 24.217], [6.757, 0.616, 23.113], [3.254, 5.869, 23.121], [8.466, 9.152, 20.554], [8.558, -0.023, 18.916], [3.185, 5.489, 21.083], [6.8, 0.15, 20.989], [6.742, 1.134, 19.085], [5.019, 9.197, 20.61], [4.686, 3.871, 20.768], [6.754, 4.427, 24.642], [10.239, 5.524, 21.07], [5.324, 2.419, 19.635], [1.42, 0.58, 19.004], [5.108, 10.396, 18.932], [10.254, 4.426, 24.644], [3.471, 1.365, 18.649], [3.253, 4.427, 24.644], [3.371, 0.366, 16.972], [8.9, 0.304, 16.051], [1.298, 4.287, 16.45], [3.703, 3.018, 17.482], [6.93, 1.851, 17.219], [8.012, 3.531, 17.836], [1.717, 8.637, 16.16], [4.699, 4.711, 17.505], [5.262, 8.835, 16.603], [4.779, 1.936, 15.292], [8.16, 6.557, 15.625], [6.654, 5.208, 17.466], [5.122, 7.696, 19.036]]}, "run_times": ["melt and quench of 2 cells with the learned potential PET-MAD, 64 runs (157 atoms): 2,923 to 5,324 s each on 4 vCPUs (AMD EPYC, Intel Xeon).", "r²SCAN relaxation, 126 runs (157 atoms): 111 to 1,093 s each on 16 vCPUs (AMD EPYC, Intel Xeon).", "HSE06 single point, 4 runs (157 atoms): 379 to 848 s each on 16 vCPUs (AMD EPYC, Intel Xeon)."]}